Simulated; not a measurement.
{"formula": "Mg3Al14O24", "space_group": "Cm", "property": "point defect", "of": {"defect": "Li on Mg's site", "site": ["Mg", "2a", 0, 0, 0]}, "method": {"name": "DD-RSH-CAM supercell at one k-point, with the atoms held where r²SCAN left them after a search in PBEsol, and corrected for its size", "program": "VASP 6.6.1, with our DFT code for the band gap and the permittivities, and pydefect 0.10.1 for the correction", "known_error": "Four deep acceptors' levels were 0.4 to 1.2 eV deeper than measured."}, "notes": ["Only the nearest neighbours are listed, so longer bonds may be left out.", "In our tests on nine oxides of Zn, Cd or main-group metals, DD-RSH-CAM's gap was always wider than the measured one, by 0.7 eV on average. So this gap may be too wide, and levels may lie nearer one edge or both than is given.", "The remaining notes are on the crystal's structure and ground state.", "The gap in r²SCAN is typically 20 to 30% too narrow, by our tests."], "caution": "Some of these results are doubtful; see the notes after them.", "values": {"host_band_gap_eV": 8.58, "stable_charges": null, "transition_levels": [{"charges": "0/-1", "above_valence_band_eV": null, "below_conduction_band_eV": null}]}, "structure": {"cell": {"a": 18.573, "b": 5.679, "c": 8.019, "beta": 114.62}, "sites": [["Mg", "2a", 0, 0, 0], ["Mg", "2a", 0.1724, 0, 0.4174], ["Mg", "2a", 0.5067, 0, 0.755], ["Al", "2a", 0.0913, 0, 0.7106], ["Al", "2a", 0.3333, 0, 0.3383], ["Al", "2a", 0.4166, 0, 0.0467], ["Al", "2a", 0.588, 0, 0.2076], ["Al", "2a", 0.668, 0, 0.672], ["Al", "2a", 0.752, 0, 0.3736], ["Al", "2a", 0.8396, 0, 0.0851], ["Al", "2a", 0.9195, 0, 0.5448], ["Al", "4b", 0.004, 0.2481, 0.3804], ["Al", "4b", 0.1732, 0.2453, 0.0374], ["Al", "4b", 0.3337, 0.242, 0.7231], ["O", "2a", 0.0773, 0, 0.462], ["O", "2a", 0.0963, 0, 0.953], ["O", "2a", 0.2467, 0, 0.1356], ["O", "2a", 0.2669, 0, 0.6333], ["O", "2a", 0.4134, 0, 0.8079], ["O", "2a", 0.4235, 0, 0.2989], ["O", "2a", 0.5816, 0, 0.4526], ["O", "2a", 0.5979, 0, 0.9872], ["O", "2a", 0.7517, 0, 0.1263], ["O", "2a", 0.7557, 0, 0.6238], ["O", "2a", 0.9064, 0, 0.7604], ["O", "2a", 0.9242, 0, 0.3048], ["O", "4b", 0.0005, 0.2216, 0.608], ["O", "4b", 0.0052, 0.2798, 0.151], ["O", "4b", 0.1614, 0.2519, 0.7937], ["O", "4b", 0.1711, 0.2807, 0.279], ["O", "4b", 0.3358, 0.2706, 0.4615], ["O", "4b", 0.3471, 0.2528, 0.9654]], "relaxed_in": "r²SCAN", "starting_structure": "a calculated one from the Materials Project"}, "ground_state": {"method": "r²SCAN", "program": "our DFT code", "energy_above_hull_meV_per_atom": 21, "magnetic_order": "none"}, "notes_on_the_results": {"notes": ["Charges from +1 to −1 were calculated, in a supercell of 82 atoms whose images lie 9.7 Å apart. There, at one mean-value k-point, away from Γ, VASP relaxed ten defect structures with PBEsol, and then, with r²SCAN, the best at each charge that the defect held. A relaxation stops, often at its first step in the second functional, once it is predicted to gain under 4 meV more in the first or 8 meV in the second, and that gain is counted. One that runs out of steps may have up to 50 meV left. The size correction (after Kumagai and Oba) uses a static permittivity of 8.1 to 8.6 by axis. Of three sites it is on the one that is lowest at a charge of −1, by 0.09 and 0.28 eV in PBEsol. Its other charges were started only there, and on another site its levels may differ.", "VASP then ran DD-RSH-CAM on two of the defect's structures and on the perfect cell, with the atoms held. Those are the states that were stable in r²SCAN or might become so, and the hybrid hasn't tested any other charge. The valence-band top is the perfect cell's highest level, moved by r²SCAN's step from its k-point to the true top, and the gap of 8.6 eV is DD-RSH-CAM's by our DFT code. DD-RSH-CAM's share of exact exchange falls from 100% at short range to 34% at long range, which is the inverse of the crystal's electronic permittivity, and is half way between at 0.3 Å.", "The study in r²SCAN has these doubts. A hole traps itself beside it by 0.88 eV, and in the perfect crystal by 1.22 eV, so the defect hardly binds it, and the energy and levels at a charge of 0 aren't counted. The hybrid ran only on its structures, so a level beside a charge of 0 isn't settled here either.", "As the Fermi level rises through the gap, the defect's charge seems to go from 0 to −1. (0/−1) isn't settled, and came out 1.72 eV above the valence-band top and 6.86 eV below the conduction-band bottom. No positive state was found to be stable in the gap (but no starting structure put a second hole into the first one's distortion).", "Counting from the valence-band top, the study from r²SCAN's energies, in HSE06's gap of 6.4 eV, has (0/−1) at 0.88 eV. That puts (0/−1) 5.55 eV below HSE06's conduction-band bottom. That study's energy at a charge of 0 isn't plain r²SCAN's, whose self-interaction tends to spread a carrier. The trapped hole's energy is taken from its orbital, as calculated in the same structure without that carrier. Not all of that study's levels are settled.", "At a charge of −1, it has 4 O at 1.98 to 2.02 Å, where Mg had 4 O at 1.98 Å. At a charge of 0, with one unpaired electron and 81% of the atoms' spin on one O, it has 3 O at 1.90 Å, where Mg had 4 O at 1.98 Å (of which 1 O is now 2.48 Å away), and lies 0.4 Å off the site.", "With self-interaction taken out, the study in r²SCAN traps a hole 0.88 eV from the valence-band top, at a charge of 0. Methods can differ by half an eV or more on such a carrier, even on one structure."]}, "run_times": {"this_property": ["Our DFT code, r²SCAN DFPT permittivity and Born charges with their ground state (41 atoms, 24 k-points, further k-points of its own for the field's response): 80 s on 4 vCPUs (Intel Xeon 6975P-C).", "Our DFT code, RPA@r²SCAN dielectric matrix at one q-point with its ground state (41 atoms, 3 k-points, 1,604 empty bands, 150 eV screening cutoff): 74 s on 16 vCPUs (AMD EPYC).", "Our DFT code, DD-RSH-CAM single point (41 atoms, 16 k-points): 69 s on 16 vCPUs (AMD EPYC).", "Our DFT code, r²SCAN single point (41 atoms, 24 k-points): 41 s on 4 vCPUs (Intel Xeon).", "Our DFT code, HSE06 single point (41 atoms, 16 k-points): 83 s on 16 vCPUs (AMD EPYC).", "Our DFT code, r²SCAN single point with band energies (41 atoms, 48 k-points, bands at 4 k-points): 14 s on 16 vCPUs (AMD EPYC).", "Our DFT code, r²SCAN DFPT Γ-point phonons, permittivity and Born charges with their ground state (41 atoms, 24 k-points, further k-points of its own for the field's response): 1.9 min on 16 vCPUs (AMD EPYC).", "pydefect, finite-size charge corrections, 13 runs: 2 to 3 s each on 4 vCPUs (AMD EPYC), summing to 28 s.", "Its runs, timed or not, include those on the perfect crystal, and the semilocal search for the defect's structures."]}}